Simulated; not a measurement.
{"material": "amorphous Bi₆₄Ba₃₆ oxide", "nominal_atomic_percent": {"Ba": 15.52, "Bi": 27.59, "O": 56.9}, "how_its_cells_were_made": "The learned potential PET-MAD-S 1.6 cooled 6 melts of about 101 atoms (starting temperature 4100 to 4300 K) at 90 to 96 K/ps, with its pressure corrected to DFT's, to 45% of their starting temperature, and then to 300 K in a few ps. VASP, in r²SCAN+rVV10 without spin, then relaxed each glass's atoms and volume at 0 K. Springs kept the hot anions from pairing. So fast a quench leaves more disorder than a real glass has, and the composition may really crystallise or unmix.", "cell": "Number 1 of 4. One cell's values scatter about the glass's.", "atoms_in_the_cell": {"Ba": 15, "Bi": 28, "O": 57}, "structure": {"method": "A learned potential's quench, last relaxed in r²SCAN+rVV10 by our DFT code.", "cubic_cell_side_angstrom": 12.574, "positions_angstrom": {"Ba": [[8.62, 4.56, 0.6], [8.22, 0.83, 12.53], [9.16, 2.5, 7.9], [1.21, 5.37, 10.65], [5.0, 12.49, 10.26], [5.25, 7.38, 9.53], [12.48, 12.11, 10.06], [7.51, 5.85, 6.6], [3.96, 11.82, 4.15], [12.47, 5.14, 1.67], [2.94, 9.16, 11.33], [2.53, 3.41, 4.36], [4.21, 7.63, 4.88], [11.36, 6.36, 5.46], [6.78, 10.4, 2.22]], "Bi": [[12.01, 8.4, 11.55], [10.98, 2.79, 11.27], [11.72, 12.56, 6.46], [7.7, 9.36, 11.0], [2.26, 1.1, 7.31], [9.27, 9.73, 5.06], [8.49, 6.91, 3.1], [9.95, 5.82, 9.69], [5.82, 1.41, 6.73], [10.62, 3.04, 4.65], [7.16, 3.23, 3.99], [0.7, 9.52, 4.77], [3.75, 5.05, 1.2], [1.83, 11.82, 0.95], [11.68, 1.17, 2.03], [8.89, 11.83, 9.19], [10.55, 8.98, 8.08], [3.61, 4.57, 7.77], [0.17, 3.58, 7.78], [6.39, 9.94, 6.91], [6.74, 4.02, 10.12], [3.08, 10.36, 7.79], [4.97, 1.93, 1.56], [1.98, 8.22, 2.01], [1.0, 7.73, 8.09], [5.87, 7.38, 0.7], [2.32, 2.13, 11.9], [10.17, 10.15, 1.26]], "O": [[5.69, 9.08, 12.1], [10.74, 11.46, 7.92], [1.79, 8.24, 5.98], [10.12, 5.65, 2.86], [2.51, 9.78, 3.5], [9.96, 0.48, 10.43], [5.93, 7.95, 7.06], [6.97, 3.08, 6.12], [0.58, 5.79, 7.47], [2.56, 11.89, 11.61], [1.64, 2.7, 10.06], [8.49, 9.19, 0.33], [3.8, 5.26, 5.89], [0.51, 2.63, 2.31], [11.28, 4.73, 12.0], [0.6, 9.59, 10.36], [2.23, 4.2, 0.1], [1.15, 9.88, 0.78], [6.7, 1.36, 8.57], [9.66, 10.07, 10.14], [0.31, 7.98, 3.34], [12.55, 0.1, 0.37], [0.87, 7.23, 12.56], [11.96, 7.06, 9.91], [5.07, 8.29, 2.38], [4.5, 9.97, 9.3], [2.46, 0.87, 5.25], [6.89, 5.73, 11.3], [5.17, 2.62, 3.73], [5.51, 12.54, 1.88], [8.21, 4.73, 8.81], [2.69, 7.16, 9.19], [11.86, 1.53, 7.87], [7.03, 5.31, 3.88], [9.91, 6.85, 7.86], [9.44, 9.07, 2.87], [4.33, 10.17, 6.07], [7.01, 9.98, 4.87], [4.14, 2.57, 7.17], [8.69, 9.46, 7.21], [9.7, 4.3, 5.93], [3.84, 12.39, 7.88], [1.09, 11.84, 7.54], [7.32, 11.4, 10.96], [4.41, 2.07, 11.71], [9.07, 11.78, 1.7], [11.3, 8.92, 5.98], [12.48, 3.55, 5.6], [8.92, 3.15, 11.1], [3.95, 6.76, 12.51], [8.92, 7.58, 5.02], [10.38, 2.27, 0.82], [11.1, 4.11, 9.08], [2.44, 5.68, 2.65], [5.48, 5.04, 8.56], [6.83, 2.73, 1.23], [10.05, 1.31, 5.67]]}}, "density": {"method": "The volume that VASP's r²SCAN+rVV10 gave after the learned potential's quench.", "known_error": "It was 4% from the measured density (root mean square) in 45 oxide glasses and dense films.", "g_per_cm3": 7.37}, "thermal_conductivity": {"method": "Calculated by the harmonic theory of Allen and Feldman, in r²SCAN+rVV10 without spin, by our plane-wave PAW DFT code. That relaxed the cell's atoms again at its volume, to 0.003 eV/Å, and found its force constants by perturbation theory, at 500 eV and Γ. They were interpolated to 4×4×4 wavevectors, with the long-ranged forces of the Born charges. A mode's diffusivity sums its couplings to the others by the heat flux, and we gave that sum's delta function a Gaussian's standard deviation of 0.62 meV, which is four spacings of the lower half of the modes. The modes have Bose–Einstein statistics, and the structure is frozen at every temperature. Anharmonicity, the long free paths of sound waves, any electrons' heat and a film's interfaces are left out.", "known_error": "It usually reads low, and it failed its check on films. For about 55 bulk oxide glasses at room temperature, it gave a median 0.8 of the measured value, and 0.65 to 1.1 for eight in ten. About a quarter of those were measured as diffusivities, which we multiplied by our own heat capacities. For 19 oxide and nitride films the median was 0.8 too, but that range was 0.5 to 1.6, and it predicted the changes between one laboratory's films no better than assuming none. In–Zn and In–Ga–Zn oxides read 0.45 to 0.75, and no oxide of Hf or Zr could be checked. Other temperatures are nearly unchecked, and the cold values can be much lower still, as Si₃N₄'s was at 100 K.", "at_300_k_w_per_m_k": 0.421, "along_x_y_and_z_at_300_k_w_per_m_k": [0.392, 0.461, 0.412], "by_temperature_w_per_m_k": {"100 K": 0.267, "150 K": 0.33, "200 K": 0.373, "250 K": 0.402, "300 K": 0.421, "400 K": 0.444, "500 K": 0.457, "600 K": 0.464}}, "dielectric_response": {"method": "Perturbation theory in r²SCAN+rVV10 by our DFT code, on a shifted 2×2×2 mesh, with the ions' part from the harmonic modes at Γ. One soft mode can dominate that part in a cell.", "known_error": "These weren't themselves checked against measurements. In 356 oxide cells both constants were a median 2% above those of a method in VASP, whose static constant erred by about 25% against measured oxides. That one was 1.6 to 1.8 times too high for five of nine films with much La or Zr, and only 0.4 to 0.6 of the four highest measured constants, those of Nb₂O₅, SrTa₂O₆, LaLuO₃ and a bismuth borate.", "electronic_dielectric_constant": 4.63, "static_dielectric_constant": 18.4, "mean_born_charges_e": {"Ba": 2.8, "Bi": 3.4, "O": -2.4}}, "notes_on_the_results": {"remarks": ["2 melts gave no relaxation. The relaxation stalled."]}, "run_times": ["r²SCAN+rVV10 relaxation, perturbation theory with a field and Allen–Feldman sums in our DFT code (100 atoms): 1,092 s on 16 vCPUs (AMD EPYC)."]}